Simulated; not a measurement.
{"formula": "CuAuF5", "space_group": "C2/c", "property": "dielectric response", "method": {"name": "r²SCAN+rVV10 finite displacements for the vibrations and the Born charges, by forces and Berry phases, and HSE06 perturbation theory for the electronic permittivity, at 0 K, in its magnetic order", "program": "dft", "known_error": "In our tests of this method on magnetic insulators in which HSE06 gave a value, most of them with a U, the electronic permittivity was typically 5% from the measured one (12 crystals, whose mean errors reached 10%), and the static one typically 7% (15, many measured at room temperature, whose mean errors reached 21%), but no tested crystal was made of layers or chains."}, "notes": ["Perturbation theory here doesn't take r²SCAN with spin, so the electronic permittivity is HSE06's, on the same structure.", "The indices and the reflectance, at normal incidence, hold well below the gap and above the vibrations, and the polarisability is by Clausius and Mossotti's relation. A single permittivity is a mean over directions, and the single index and the reflectance follow from the mean electronic permittivity. The principal indices are listed lowest first, and the birefringence is their spread.", "Tensors have x along a and y in the plane of a and b, and a Born tensor is that of the atom at its site's listed position, with a row for each direction of the field. An element's sites are numbered in the structure's order.", "The listed frequencies are harmonic, at Γ and transverse, with each degenerate set given once. Stability away from Γ wasn't calculated.", "The values leave out spin–orbit coupling.", "The remaining notes are on the crystal's structure and ground state.", "Without a U, the gap in r²SCAN+rVV10 of a compound with moments on an open d shell can be several times too narrow.", "r²SCAN+rVV10 can choose the wrong magnetic order, or give one to a crystal that really has none."], "caution": "The crystal's structure or ground state is in some doubt; see the notes after the results.", "values": {"static_permittivity": 5.27, "electronic_permittivity": 2.78, "ionic_permittivity": 2.49, "refractive_index": 1.67, "principal_refractive_indices": [1.515, 1.733, 1.741], "birefringence": 0.226, "reflectance_below_the_gap": 0.062, "electronic_polarisability_Å3_per_formula_unit": 8.09, "static_permittivity_tensor": [[6.31, 0, 1.5], [0, 4.25, 0], [1.5, 0, 5.25]], "electronic_permittivity_tensor": [[2.45, 0, 0.3], [0, 3.0, 0], [0.3, 0, 2.88]], "born_charges_e": [{"site": "Cu", "mean": 2.17, "tensor": [[1.72, -0.14, 0.02], [-0.62, 2.05, 0.06], [-0.12, -0.02, 2.74]]}, {"site": "Au", "mean": 2.41, "tensor": [[1.6, 0, 0.74], [0, 3.24, 0], [0.99, 0, 2.4]]}, {"site": "F1", "mean": -1.03, "tensor": [[-0.67, 0, 0.08], [0, -0.65, 0], [0.08, 0, -1.76]]}, {"site": "F2", "mean": -0.84, "tensor": [[-0.46, 0.25, -0.15], [0.16, -1.31, 0.58], [-0.16, 0.73, -0.76]]}, {"site": "F3", "mean": -0.93, "tensor": [[-0.86, 0.41, -0.27], [0.45, -1.01, 0.55], [-0.32, 0.53, -0.93]]}], "infrared_active_frequencies_cm-1": [68, 102, 109, 132, 141, 170, 173, 179, 216, 227, 235, 249, 278, 395, 398, 416, 505, 528, 553, 569, 577], "permittivity_that_each_adds": [0.96, 0.08, 0.01, 0.09, 0.04, 0.34, 0.02, 0.01, 0.01, 0.16, 0.01, 0.01, 0.0, 0.04, 0.09, 0.01, 0.19, 0.07, 0.05, 0.13, 0.18], "other_optical_frequencies_cm-1": [56, 76, 105, 123, 184, 200, 202, 214, 254, 263, 299, 376, 430, 456, 518, 536, 565, 593], "highest_polar_longitudinal_frequency_cm-1": 641}, "structure": {"cell": {"a": 6.712, "b": 7.889, "c": 6.887, "beta": 92.76}, "sites": [["Cu", "4a", 0, 0, 0], ["Au", "4e", 0, 0.3803, 0.25], ["F", "4e", 0, 0.9003, 0.25], ["F", "8f", 0.127, 0.1934, 0.3938], ["F", "8f", 0.152, 0.448, 0.8937]], "relaxed_in": "r²SCAN+rVV10", "starting_structure": "a calculated one from the Alexandria database"}, "ground_state": {"method": "r²SCAN+rVV10", "program": "dft", "energy_above_hull_meV_per_atom": 59, "magnetic_order": "antiferromagnetic"}, "notes_on_the_results": {"notes": ["Of the 2.49 that the ions add to the mean permittivity, 0.96 comes from the vibration at 68 cm⁻¹ (kinetic energy 52% Cu, 33% F and 16% Au) and 0.34 from that at 170 cm⁻¹ (75% F and 17% Cu). The polar vibrations' mean frequency, weighted by what each adds and taken over inverse squares, is 102 cm⁻¹.", "The lowest optical vibration's kinetic energy is 74% Au and 26% F, and the highest one's 88% F and 12% Au.", "The structure's symmetry forbids piezoelectricity.", "For comparison, the crystal was relaxed again and calculated wholly in PBEsol, with a U of 7 eV on Cu, without dispersion forces. Its volume there is 8.9% larger. Its gap on the k-mesh is then 1.96 eV. That gives a mean electronic permittivity of 3.00 and no firm static one, with the lowest vibration at 31i cm⁻¹. That relaxation, and any run in PBEsol with phonons or Berry phases, count in this record's times, but not in its values.", "The remaining notes are on the crystal's structure and ground state.", "Another structure of this formula, a measured one (COD 1510115) in space group P-1, lies 56 meV per atom below the crystal."]}, "run_times": {"this_property": ["r²SCAN+rVV10 finite-difference Γ-point phonons with their ground state (28 atoms, 48 k-points, spin-polarised): 7.7 min on 16 vCPUs (AMD EPYC).", "r²SCAN+rVV10 single point with Berry-phase polarisation, 22 runs (28 atoms, 100 k-points, spin-polarised): 14 to 94 s each on 16 vCPUs, summing to 15 min.", "HSE06 single point (28 atoms, 16 k-points, spin-polarised): 34 s on 16 vCPUs (AMD EPYC).", "HSE06 DFPT permittivity and Born charges with their ground state (28 atoms, 16 k-points, further k-points of its own for the field's response, spin-polarised): 5.2 min on 32 vCPUs (AMD EPYC).", "PBEsol+U single point, 2 runs (28 atoms, 36 k-points, spin-polarised): 23 to 40 s each on 4 vCPUs (Intel Xeon).", "PBEsol+U search for the lowest filling of the orbitals (28 atoms, 8 k-points, spin-polarised, light settings): 51 s on 4 vCPUs (Intel Xeon).", "PBEsol+U relaxation, 3 runs (28 atoms, spin-polarised): from 25 s (36 k-points, 2 steps) to 56 s (36 k-points, 11 steps) on 16 vCPUs (Intel Xeon), summing to 2.2 min.", "PBEsol+U single point with band energies, 2 runs (28 atoms, 96 k-points, spin-polarised): 27 s (bands at 14 k-points) and 44 s (bands at 72 k-points) on 16 vCPUs (Intel Xeon).", "PBEsol+U DFPT Γ-point phonons, permittivity and Born charges with their ground state (28 atoms, 36 k-points, further k-points of its own for the field's response, spin-polarised): 2.5 min on 16 vCPUs (AMD EPYC).", "Together these used 11 vCPU-hours."]}}